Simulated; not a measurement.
{"series": "the step X–Y + H₂O → X–OH + H–Y (X and Y are the bond's own atoms), at the bonds of one interface in a stack of amorphous Al₂O₃ on amorphous SiO₂, at interface 1, amorphous Al₂O₃ under amorphous SiO₂", "what_changes": "the bond", "about": "These values are gathered from the members' own records, and the series may have further members that aren't given here. A pair of members is compared in the methods that have both. The methods disagree on it if two put it in opposite orders, each by more than any stated margin, and it's otherwise too close to tell if one is within that margin. Signs are counted likewise. A percentage is null where the mean size is within the margin. Agreement between methods doesn't show that they're right.", "quantities": [{"quantity": "the barrier from the start, in eV", "methods_and_checks": ["Plane-wave PAW DFT, with waves that fade out about a cutoff of 510 eV and end at 561, the one k-point (¼, ¼, ¼) and 0.01 eV of Gaussian smearing. A learned potential proposed each route, and r²SCAN and HSE06 each relaxed its ends and its elastic band, unless a member's note says otherwise. The other hybrids are single points on HSE06's path, and the other functionals on r²SCAN's. Each member has its own lowest route, so the partner atoms can differ, as well as what the series changes. A route has a start and an end. Each is this route's own local minimum, with the reactants or the products side by side, and their lowest form can lie well under it. Against 10 measured activation energies of H₂'s reaction with dangling bonds and of the H's loss, with zero-point terms, HSE06 was 0.35 eV off on average (16% of their size). That missed our marks, but beat predicting no change between like cases. The others' mean misses were: HISS 0.36 eV (17%), r²SCAN 0.39 eV (18%). At the Si and Ge of a channel, its barriers counted from H₂ in the gas were on average 0.33 eV too low (21%), and its energies to free an H atom 0.48 eV too high (18%). Some of the measured barriers count from H₂ dissolved in the oxide, which could move that first error by 0.1 eV (6%) either way. Those are all in Si, SiGe, SiC or SiO₂, and no other material's, passivant's or step's energy was checked."], "members": [{"member": "one of the stack's own Al–O bonds, at Al6–O86, 0.6 Å into the amorphous Al₂O₃ from interface 1, amorphous Al₂O₃ under amorphous SiO₂", "note": "In HSE06 and r²SCAN the step between the relaxed ends differs from its name, as O116–H238 also breaks. In HSE06 and r²SCAN the program warned that an end may lie above its minimum, which would make the barrier from it too low. In HSE06 the path passes a well of at least 0.51 eV, so it is more than one step, and only one of its tops was climbed. In HSE06 the path dips at least 0.51 eV under its end on that side of the top, so the barrier from that dip is higher. In r²SCAN the path passes a well of at least 0.54 eV, so it is more than one step, and only one of its tops was climbed. In r²SCAN the path dips at least 0.54 eV under its end on that side of the top, so the barrier from that dip is higher.", "HSE06": 1.19, "HISS": 1.23, "r²SCAN": 1.17, "r²SCAN+rVV10": 1.17, "RPBE": 1.08}, {"member": "one of the stack's own Si–O bonds, at Si149–O64, 0.4 Å into the amorphous Al₂O₃ from interface 1, amorphous Al₂O₃ under amorphous SiO₂", "note": "In HSE06 the molecule starts bonded to Al50, 0.56 eV under the separated parts, so the barrier from the start includes freeing it from there.", "HSE06": 2.59, "HISS": 2.69, "r²SCAN": 2.64, "r²SCAN+rVV10": 2.63, "RPBE": 2.55}], "agreement": {"margin": 0.05, "all methods": {"on_each_member's_sign": {"agree": 2, "disagree": 0}, "on_each_pair's_order": {"agree": 1, "disagree": 0}}, "HISS against HSE06": {"on_each_member's_sign": {"agree": 2, "disagree": 0}, "on_each_pair's_order": {"agree": 1, "disagree": 0}, "mean_difference": 0.07, "mean_absolute_difference_as_percent_of_the_mean_size": 3.7, "mean_absolute_difference_in_changes_between_members_as_percent_of_their_mean_size": 4.3}, "r²SCAN against HSE06": {"on_each_member's_sign": {"agree": 2, "disagree": 0}, "on_each_pair's_order": {"agree": 1, "disagree": 0}, "mean_difference": 0.015, "mean_absolute_difference_as_percent_of_the_mean_size": 1.9, "mean_absolute_difference_in_changes_between_members_as_percent_of_their_mean_size": 5.0}, "r²SCAN+rVV10 against HSE06": {"on_each_member's_sign": {"agree": 2, "disagree": 0}, "on_each_pair's_order": {"agree": 1, "disagree": 0}, "mean_difference": 0.01, "mean_absolute_difference_as_percent_of_the_mean_size": 1.6, "mean_absolute_difference_in_changes_between_members_as_percent_of_their_mean_size": 4.3}, "RPBE against HSE06": {"on_each_member's_sign": {"agree": 2, "disagree": 0}, "on_each_pair's_order": {"agree": 1, "disagree": 0}, "mean_difference": -0.075, "mean_absolute_difference_as_percent_of_the_mean_size": 4.0, "mean_absolute_difference_in_changes_between_members_as_percent_of_their_mean_size": 5.0}}}, {"quantity": "the reverse barrier, in eV", "methods_and_checks": ["Plane-wave PAW DFT, with waves that fade out about a cutoff of 510 eV and end at 561, the one k-point (¼, ¼, ¼) and 0.01 eV of Gaussian smearing. A learned potential proposed each route, and r²SCAN and HSE06 each relaxed its ends and its elastic band, unless a member's note says otherwise. The other hybrids are single points on HSE06's path, and the other functionals on r²SCAN's. Each member has its own lowest route, so the partner atoms can differ, as well as what the series changes. A route has a start and an end. Each is this route's own local minimum, with the reactants or the products side by side, and their lowest form can lie well under it. Against 10 measured activation energies of H₂'s reaction with dangling bonds and of the H's loss, with zero-point terms, HSE06 was 0.35 eV off on average (16% of their size). That missed our marks, but beat predicting no change between like cases. The others' mean misses were: HISS 0.36 eV (17%), r²SCAN 0.39 eV (18%). At the Si and Ge of a channel, its barriers counted from H₂ in the gas were on average 0.33 eV too low (21%), and its energies to free an H atom 0.48 eV too high (18%). Some of the measured barriers count from H₂ dissolved in the oxide, which could move that first error by 0.1 eV (6%) either way. Those are all in Si, SiGe, SiC or SiO₂, and no other material's, passivant's or step's energy was checked."], "members": [{"member": "one of the stack's own Al–O bonds, at Al6–O86, 0.6 Å into the amorphous Al₂O₃ from interface 1, amorphous Al₂O₃ under amorphous SiO₂", "note": "In HSE06 and r²SCAN the step between the relaxed ends differs from its name, as O116–H238 also breaks. In HSE06 and r²SCAN the program warned that an end may lie above its minimum, which would make the barrier from it too low. In HSE06 the path passes a well of at least 0.51 eV, so it is more than one step, and only one of its tops was climbed. In HSE06 the path dips at least 0.51 eV under its end on that side of the top, so the barrier from that dip is higher. In r²SCAN the path passes a well of at least 0.54 eV, so it is more than one step, and only one of its tops was climbed. In r²SCAN the path dips at least 0.54 eV under its end on that side of the top, so the barrier from that dip is higher.", "HSE06": 0.3, "HISS": 0.3, "r²SCAN": 0.22, "r²SCAN+rVV10": 0.16, "RPBE": 0.53}, {"member": "one of the stack's own Si–O bonds, at Si149–O64, 0.4 Å into the amorphous Al₂O₃ from interface 1, amorphous Al₂O₃ under amorphous SiO₂", "note": "In HSE06 the molecule starts bonded to Al50, 0.56 eV under the separated parts, so the barrier from the start includes freeing it from there.", "HSE06": 1.91, "HISS": 1.94, "r²SCAN": 1.9, "r²SCAN+rVV10": 1.84, "RPBE": 2.1}], "agreement": {"margin": 0.05, "all methods": {"on_each_member's_sign": {"agree": 2, "disagree": 0}, "on_each_pair's_order": {"agree": 1, "disagree": 0}}, "HISS against HSE06": {"on_each_member's_sign": {"agree": 2, "disagree": 0}, "on_each_pair's_order": {"agree": 1, "disagree": 0}, "mean_difference": 0.015, "mean_absolute_difference_as_percent_of_the_mean_size": 1.4, "mean_absolute_difference_in_changes_between_members_as_percent_of_their_mean_size": 1.9}, "r²SCAN against HSE06": {"on_each_member's_sign": {"agree": 2, "disagree": 0}, "on_each_pair's_order": {"agree": 1, "disagree": 0}, "mean_difference": -0.045, "mean_absolute_difference_as_percent_of_the_mean_size": 4.1, "mean_absolute_difference_in_changes_between_members_as_percent_of_their_mean_size": 4.3}, "r²SCAN+rVV10 against HSE06": {"on_each_member's_sign": {"agree": 2, "disagree": 0}, "on_each_pair's_order": {"agree": 1, "disagree": 0}, "mean_difference": -0.105, "mean_absolute_difference_as_percent_of_the_mean_size": 9.5, "mean_absolute_difference_in_changes_between_members_as_percent_of_their_mean_size": 4.3}, "RPBE against HSE06": {"on_each_member's_sign": {"agree": 2, "disagree": 0}, "on_each_pair's_order": {"agree": 1, "disagree": 0}, "mean_difference": 0.21, "mean_absolute_difference_as_percent_of_the_mean_size": 19.0, "mean_absolute_difference_in_changes_between_members_as_percent_of_their_mean_size": 2.5}}}, {"quantity": "the reaction energy, in eV", "methods_and_checks": ["Plane-wave PAW DFT, with waves that fade out about a cutoff of 510 eV and end at 561, the one k-point (¼, ¼, ¼) and 0.01 eV of Gaussian smearing. A learned potential proposed each route, and r²SCAN and HSE06 each relaxed its ends and its elastic band, unless a member's note says otherwise. The other hybrids are single points on HSE06's path, and the other functionals on r²SCAN's. Each member has its own lowest route, so the partner atoms can differ, as well as what the series changes. A route has a start and an end. Each is this route's own local minimum, with the reactants or the products side by side, and their lowest form can lie well under it. Against 10 measured activation energies of H₂'s reaction with dangling bonds and of the H's loss, with zero-point terms, HSE06 was 0.35 eV off on average (16% of their size). That missed our marks, but beat predicting no change between like cases. The others' mean misses were: HISS 0.36 eV (17%), r²SCAN 0.39 eV (18%). At the Si and Ge of a channel, its barriers counted from H₂ in the gas were on average 0.33 eV too low (21%), and its energies to free an H atom 0.48 eV too high (18%). Some of the measured barriers count from H₂ dissolved in the oxide, which could move that first error by 0.1 eV (6%) either way. Those are all in Si, SiGe, SiC or SiO₂, and no other material's, passivant's or step's energy was checked."], "members": [{"member": "one of the stack's own Al–O bonds, at Al6–O86, 0.6 Å into the amorphous Al₂O₃ from interface 1, amorphous Al₂O₃ under amorphous SiO₂", "note": "In HSE06 and r²SCAN the step between the relaxed ends differs from its name, as O116–H238 also breaks. In HSE06 and r²SCAN the program warned that an end may lie above its minimum, which would make the barrier from it too low. In HSE06 the path passes a well of at least 0.51 eV, so it is more than one step, and only one of its tops was climbed. In HSE06 the path dips at least 0.51 eV under its end on that side of the top, so the barrier from that dip is higher. In r²SCAN the path passes a well of at least 0.54 eV, so it is more than one step, and only one of its tops was climbed. In r²SCAN the path dips at least 0.54 eV under its end on that side of the top, so the barrier from that dip is higher.", "HSE06": 0.89, "HISS": 0.93, "r²SCAN": 0.95, "r²SCAN+rVV10": 1.0, "RPBE": 0.55}, {"member": "one of the stack's own Si–O bonds, at Si149–O64, 0.4 Å into the amorphous Al₂O₃ from interface 1, amorphous Al₂O₃ under amorphous SiO₂", "note": "In HSE06 the molecule starts bonded to Al50, 0.56 eV under the separated parts, so the barrier from the start includes freeing it from there.", "HSE06": 0.69, "HISS": 0.74, "r²SCAN": 0.74, "r²SCAN+rVV10": 0.79, "RPBE": 0.45}], "agreement": {"margin": 0.05, "all methods": {"on_each_member's_sign": {"agree": 2, "disagree": 0}, "on_each_pair's_order": {"agree": 1, "disagree": 0}}, "HISS against HSE06": {"on_each_member's_sign": {"agree": 2, "disagree": 0}, "on_each_pair's_order": {"agree": 1, "disagree": 0}, "mean_difference": 0.045, "mean_absolute_difference_as_percent_of_the_mean_size": 5.7, "mean_absolute_difference_in_changes_between_members_as_percent_of_their_mean_size": 5.0}, "r²SCAN against HSE06": {"on_each_member's_sign": {"agree": 2, "disagree": 0}, "on_each_pair's_order": {"agree": 1, "disagree": 0}, "mean_difference": 0.055, "mean_absolute_difference_as_percent_of_the_mean_size": 7.0, "mean_absolute_difference_in_changes_between_members_as_percent_of_their_mean_size": 5.0}, "r²SCAN+rVV10 against HSE06": {"on_each_member's_sign": {"agree": 2, "disagree": 0}, "on_each_pair's_order": {"agree": 1, "disagree": 0}, "mean_difference": 0.105, "mean_absolute_difference_as_percent_of_the_mean_size": 13.3, "mean_absolute_difference_in_changes_between_members_as_percent_of_their_mean_size": 5.0}, "RPBE against HSE06": {"on_each_member's_sign": {"agree": 2, "disagree": 0}, "on_each_pair's_order": {"agree": 1, "disagree": 0}, "mean_difference": -0.29, "mean_absolute_difference_as_percent_of_the_mean_size": 36.7, "mean_absolute_difference_in_changes_between_members_as_percent_of_their_mean_size": 50.0}}}, {"quantity": "the top's height over the separated reactants, with the site neutral, any molecule in the gas and any carrier at the band edge of amorphous Al₂O₃, in eV", "methods_and_checks": ["Plane-wave PAW DFT, with waves that fade out about a cutoff of 510 eV and end at 561, the one k-point (¼, ¼, ¼) and 0.01 eV of Gaussian smearing. A learned potential proposed each route, and r²SCAN and HSE06 each relaxed its ends and its elastic band, unless a member's note says otherwise. The other hybrids are single points on HSE06's path, and the other functionals on r²SCAN's. Each member has its own lowest route, so the partner atoms can differ, as well as what the series changes. A route has a start and an end. Each is this route's own local minimum, with the reactants or the products side by side, and their lowest form can lie well under it. Against 10 measured activation energies of H₂'s reaction with dangling bonds and of the H's loss, with zero-point terms, HSE06 was 0.35 eV off on average (16% of their size). That missed our marks, but beat predicting no change between like cases. The others' mean misses were: HISS 0.36 eV (17%), r²SCAN 0.39 eV (18%). At the Si and Ge of a channel, its barriers counted from H₂ in the gas were on average 0.33 eV too low (21%), and its energies to free an H atom 0.48 eV too high (18%). Some of the measured barriers count from H₂ dissolved in the oxide, which could move that first error by 0.1 eV (6%) either way. Those are all in Si, SiGe, SiC or SiO₂, and no other material's, passivant's or step's energy was checked."], "members": [{"member": "one of the stack's own Al–O bonds, at Al6–O86, 0.6 Å into the amorphous Al₂O₃ from interface 1, amorphous Al₂O₃ under amorphous SiO₂", "note": "In HSE06 and r²SCAN the step between the relaxed ends differs from its name, as O116–H238 also breaks. In HSE06 and r²SCAN the program warned that an end may lie above its minimum, which would make the barrier from it too low. In HSE06 the path passes a well of at least 0.51 eV, so it is more than one step, and only one of its tops was climbed. In HSE06 the path dips at least 0.51 eV under its end on that side of the top, so the barrier from that dip is higher. In r²SCAN the path passes a well of at least 0.54 eV, so it is more than one step, and only one of its tops was climbed. In r²SCAN the path dips at least 0.54 eV under its end on that side of the top, so the barrier from that dip is higher.", "HSE06": 0.21, "HISS": 0.12, "r²SCAN": -0.02, "r²SCAN+rVV10": -0.25, "RPBE": 1.0}, {"member": "one of the stack's own Si–O bonds, at Si149–O64, 0.4 Å into the amorphous Al₂O₃ from interface 1, amorphous Al₂O₃ under amorphous SiO₂", "note": "In HSE06 the molecule starts bonded to Al50, 0.56 eV under the separated parts, so the barrier from the start includes freeing it from there.", "HSE06": 2.03, "HISS": 2.03, "r²SCAN": 1.82, "r²SCAN+rVV10": 1.58, "RPBE": 2.51}], "agreement": {"margin": 0.05, "all methods": {"on_each_member's_sign": {"agree": 1, "disagree": 1}, "on_each_pair's_order": {"agree": 1, "disagree": 0}}, "HISS against HSE06": {"on_each_member's_sign": {"agree": 2, "disagree": 0}, "on_each_pair's_order": {"agree": 1, "disagree": 0}, "mean_difference": -0.045, "mean_absolute_difference_as_percent_of_the_mean_size": 4.0, "mean_absolute_difference_in_changes_between_members_as_percent_of_their_mean_size": 4.9}, "r²SCAN against HSE06": {"on_each_member's_sign": {"agree": 1, "disagree": 0, "too_close_to_tell": 1}, "on_each_pair's_order": {"agree": 1, "disagree": 0}, "mean_difference": -0.22, "mean_absolute_difference_as_percent_of_the_mean_size": 19.6, "mean_absolute_difference_in_changes_between_members_as_percent_of_their_mean_size": 1.1}, "r²SCAN+rVV10 against HSE06": {"on_each_member's_sign": {"agree": 1, "disagree": 1}, "on_each_pair's_order": {"agree": 1, "disagree": 0}, "mean_difference": -0.455, "mean_absolute_difference_as_percent_of_the_mean_size": 40.6, "mean_absolute_difference_in_changes_between_members_as_percent_of_their_mean_size": 0.5}, "RPBE against HSE06": {"on_each_member's_sign": {"agree": 2, "disagree": 0}, "on_each_pair's_order": {"agree": 1, "disagree": 0}, "mean_difference": 0.635, "mean_absolute_difference_as_percent_of_the_mean_size": 56.7, "mean_absolute_difference_in_changes_between_members_as_percent_of_their_mean_size": 17.0}}}]}